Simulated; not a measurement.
{"formula": "TlZn3GaO6", "space_group": "R3m", "property": "spin–orbit splittings at the band edges", "method": {"name": "r²SCAN with spin–orbit coupling", "program": "dft", "known_error": "In our tests on 11 semiconductors with no atom heavier than tellurium, r²SCAN's split-off energies were typically 5% under the measured ones (in Carrier and Wei, arXiv:cond-mat/0403409), while its gaps are usually too narrow, and its spin splittings have had only one test against measurement (Sakano et al., arXiv:1205.3005)."}, "notes": ["The bands, and so the gap, were made self-consistent with spin–orbit coupling, with no atom moved.", "The remaining notes are on the crystal's structure and ground state.", "The gap of an oxide of Zn, Cd, In or tetravalent Sn in r²SCAN is often half the real one."], "values": {"r²SCAN_gap_without_the_coupling_eV": 0.96, "r²SCAN_gap_with_the_coupling_eV": 0.93, "valence_top_at": "Γ", "conduction_bottom_at": "Γ", "valence_spin_splitting_meV": 0, "valence_spin_splitting_coefficient_α_eV_Å": "under 0.05", "conduction_spin_splitting_meV": 0, "conduction_spin_splitting_coefficient_α_eV_Å": "under 0.05"}, "structure": {"cell": {"a": 3.333, "c": 41.589}, "sites": [["Tl", "3a", 0, 0, 0], ["Zn", "3a", 0, 0, 0.1365], ["Zn", "3a", 0, 0, 0.258], ["Zn", "3a", 0, 0, 0.742], ["Ga", "3a", 0, 0, 0.8638], ["O", "3a", 0, 0, 0.0891], ["O", "3a", 0, 0, 0.1969], ["O", "3a", 0, 0, 0.3047], ["O", "3a", 0, 0, 0.695], ["O", "3a", 0, 0, 0.8168], ["O", "3a", 0, 0, 0.9106]], "relaxed_in": "r²SCAN", "starting_structure": "a calculated one, made by putting other elements into a structure from the Materials Project or the Crystallography Open Database and relaxing it with the learned potential PET-OMat"}, "ground_state": {"method": "r²SCAN", "program": "dft", "energy_above_hull_meV_per_atom": 28, "magnetic_order": "none"}, "notes_on_the_results": {"notes": ["Without the coupling, neither edge is a threefold level that lies clear of the other bands, so no split-off energy is given.", "Spins at the valence edge: the band's two branches lie within 1 meV of each other. Near Γ they have no splitting that is linear in k, or one with a coefficient under 0.05 eV Å. The fit gives about 0.029, which is too small to be resolved here.", "Spins at the conduction edge: the band's two branches lie within 1 meV of each other. Near Γ they have no splitting that is linear in k, or one with a coefficient under 0.05 eV Å."]}, "run_times": {"this_property": ["r²SCAN+SOC single point with band energies (11 atoms, 128 k-points, with a search for the band edges over many further k-points): 27 s on 16 vCPUs (Intel Xeon)."]}}